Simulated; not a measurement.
{"formula": "MgHg3Se4", "space_group": "P-43m", "property": "point defect", "of": {"defect": "Mg on Hg's site"}, "method": {"name": "r²SCAN+rVV10 supercell at one k-point, searched from several starting structures in PBEsol, corrected for its size, and set against HSE06's band edges", "program": "VASP 6.6.1, with our DFT code for the band edges and the permittivity, and pydefect 0.10.1 for the correction"}, "notes": ["Charges from +2 to −2 were calculated, in a supercell of 48 atoms whose images lie 10.5 Å apart. There, at one mean-value k-point, away from Γ, VASP relaxed 17 defect structures with PBEsol, and then, with r²SCAN+rVV10, the best at each charge that the defect held. A relaxation stops, often at its first step in the second functional, once it is predicted to gain under 4 meV more in the first or 8 meV in the second, and that gain is counted. One that runs out of steps may have up to 50 meV left. The size correction (after Kumagai and Oba) uses a static permittivity of 18.2, from our DFT code's perturbation theory with r²SCAN. That functional gives this crystal a direct gap of only 0.33 eV, so the permittivity is a rough one, from a coarse k-mesh that avoids the points of high symmetry.", "An electron that might trap itself beside it wasn't sought. Only the nearest neighbours are listed, so longer bonds may be left out.", "The remaining notes are on the crystal's structure and ground state.", "The ground state's two gaps alone don't show whether spin–orbit coupling has inverted the bands."], "caution": "Some of these results are doubtful; see the notes after them.", "values": {"host_band_gap_eV": 0.77, "stable_charges": [0], "transition_levels": [], "formation_energy_with_fermi_level_at_valence_band_top_eV": {"+2": 0.71, "0": -0.01}, "formation_energy_with_fermi_level_in_mid_gap_eV": -0.01, "growth_for_these_energies": {"favours_the_defect": "most", "chemical_potentials_from_elements_at_0_K_eV": {"Mg": -2.44, "Hg": 0.0}, "in_equilibrium_with": ["the phases into which the crystal would decompose, in its place", "solid HgSe from the Materials Project", "solid MgSe from the Materials Project"]}}, "structure": {"cell": {"a": 6.089}, "sites": [["Mg", "1a", 0, 0, 0], ["Hg", "3c", 0, 0.5, 0.5], ["Se", "4e", 0.2437, 0.2437, 0.2437]], "relaxed_in": "r²SCAN+rVV10", "starting_structure": "a calculated one, made by putting other elements into a structure from the Materials Project or the Crystallography Open Database and relaxing it with the learned potential PET-OMat"}, "ground_state": {"method": "r²SCAN+rVV10", "program": "our DFT code", "energy_above_hull_meV_per_atom": 37, "magnetic_order": "none"}, "notes_on_the_results": {"notes": ["Aligned by the mean electrostatic potential, HSE06's valence-band top lies 0.25 eV below r²SCAN+rVV10's, and its conduction-band bottom 0.24 eV above r²SCAN+rVV10's, whose gap is 0.28 eV with the supercell's settings. These values leave out spin–orbit coupling, which narrows the ground state's gap by 0.10 eV. Unless it is said below, a deep level stays put while those edges move, so its depth changes by that edge's shift.", "The defect is neutral at every Fermi level, with no level in the gap. No positive state was found to be stable in the gap (though the crossing (+2/0) lies only 0.36 eV inside the valence band).", "At a charge of 0, it has 4 Se at 2.56 Å, where Hg had 4 Se at 2.66 Å.", "At a charge of +2 it or the atoms near it can rearrange, but the best such structure that was found misses being stable by 0.72 eV where it comes nearest: it has 4 Se at 2.49 to 2.60 Å, where Hg had 4 Se at 2.66 Å, and lies 0.4 Å off the site, and 2 Se atoms have moved 1.0 Å off their sites, and two Se have formed a bond of 2.44 Å.", "These energies put the crystal 37 meV per atom above its competing phases of other formulas, so it is taken as level with them, which narrows the chemical potentials' range or fixes them.", "When neutral it costs about nothing, so it mixes freely with the host.", "Another form of this crystal is 1 meV per atom lower, so this one may be unstable to a distortion that this supercell can't hold.", "The remaining notes are on the crystal's structure and ground state.", "In r²SCAN+rVV10, a gap as narrow as this crystal's is often half the real one, or less."], "on_the_method": {"known_error": "This sort of defect wasn't checked systematically, but donors' levels deeper than 0.1 eV were 0.4 eV from measured ones on average, and anion vacancies' 0.6 eV; formation energies were 0.5 eV off for Schottky and Frenkel pairs, nearly all in halides, and a like calculation of neutral oxygen vacancies was 0.8 eV off."}}, "run_times": {"this_property": ["Our DFT code, r²SCAN single point, 2 runs (8 atoms): 5 s (54 k-points) and 7 s (256 k-points) on 4 vCPUs (AMD EPYC).", "Our DFT code, r²SCAN single point with band energies, 3 runs (8 atoms, 5×5×5 k-mesh): from 6 s (bands at 2 k-points) to 10 s (bands at 36 k-points) on 4 vCPUs (AMD EPYC), summing to 25 s.", "Our DFT code, HSE06 single point with band energies (8 atoms, 5×5×5 k-mesh, bands at 1 k-point): 47 s on 16 vCPUs (AMD EPYC).", "Our DFT code, r²SCAN single point with band energies (8 atoms, 5×5×5 k-mesh, bands at 4 k-points): 7 s on 4 vCPUs (AMD EPYC).", "Our DFT code, r²SCAN DFPT permittivity and Born charges with their ground state (8 atoms, 32 k-points): 3.6 min on 4 vCPUs (AMD EPYC).", "Our DFT code, r²SCAN DFPT Γ-point phonons with their ground state (8 atoms, 32 k-points): 11 min on 4 vCPUs (AMD EPYC).", "pydefect, finite-size charge corrections, 15 runs: 2 to 4 s each on 4 vCPUs (AMD EPYC), summing to 40 s.", "Its runs, timed or not, include those on the perfect crystal, and any on an element, but not those behind its hull of competing phases."]}}